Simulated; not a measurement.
{"formula": "La2Pd12Sb7", "space_group": "P-3", "property": "orbital make-up of the electronic states", "method": {"name": "r²SCAN, with Löwdin's projections of the states", "program": "our DFT code", "known_error": "In our tests on 61 crystals, our DFT code and VASP agreed within 0.05 eV on a centre and 1 point on a share nine times in ten, but another choice of orbitals often changes a share by 10 to 60% of itself, and typically moves a centre by 0.1 eV, or by 0.3 for an early metal's d and 0.7 for a metal's p."}, "notes": ["Our DFT code projects the states on free atoms' orbitals, made orthogonal by Löwdin's method, and our own script averages over energy, so counts and shares are approximate.", "A shell's centre is the mean energy of the middle 80% of its filled states, over all its element's atoms, and its marks are the means around their 10% and 90% points. Its count includes its share of the bonds, so a formally empty shell has one too.", "Energies are from the Fermi level, and states are counted down to −12 eV, or −17 for La 5d, Sb 5s and Sb 5p. A shell may have gaps between its marks, so its centre is a mean and needn't be a level. Weight in a distant band can pull a mark far out, and the centre too.", "Densities of states are of both spins, and are converged to about 5%, except beside narrow peaks and in dips. Those at the Fermi level are averaged over about 0.1 eV, so beside a steep edge they take in its tail.", "The rest of the states lies in shells that aren't named, such as most elements' outer s, or in no orbital, as between the atoms. Most metals' empty p shells aren't projected on, so their neighbours' counts and shares take in part of that weight.", "The d shell of La is wide enough to take in part of the neighbours' states, so its weight in the filled states and at the Fermi level can be too high.", "The f shell of La is empty in the free atom, so its count is mixed in from other states, and its weight in the filled states and at the Fermi level depends much on the projection.", "These states are calculated without spin–orbit coupling, which would split Sb 5p."], "structure": {"cell": {"a": 10.485, "c": 4.388}, "sites": [["La", "2d", "1/3", "2/3", 0.2646], ["Pd", "6g", 0.0598, 0.4351, 0.7342], ["Pd", "6g", 0.122, 0.2541, 0.2901], ["Sb", "1a", 0, 0, 0], ["Sb", "6g", 0.1069, 0.7048, 0.7735]], "relaxed_in": "r²SCAN", "starting_structure": "a calculated one from the Alexandria database"}, "values": {"filled_shells": {"La 5d": {"electrons_per_atom": 2.2, "centre_eV": -2.48, "lower_mark_eV": null, "upper_mark_eV": -0.3}, "La 4f": {"electrons_per_atom": 0.2, "centre_eV": -1.96, "lower_mark_eV": -5.1, "upper_mark_eV": -0.2}, "Pd 4d": {"electrons_per_atom": 9.4, "centre_eV": -3.22, "lower_mark_eV": -5.0, "upper_mark_eV": -1.6}, "Sb 5s": {"electrons_per_atom": 1.5, "centre_eV": -10.17, "lower_mark_eV": -11.0, "upper_mark_eV": -4.5}, "Sb 5p": {"electrons_per_atom": 3.4, "centre_eV": -3.85, "lower_mark_eV": -5.8, "upper_mark_eV": -0.6}}, "states_at_the_fermi_level_per_eV_per_atom": 0.33, "mean_states_per_eV_per_atom_in_ranges_from_the_fermi_level": {"−1.5 to 0 eV": 0.58, "−0.3 to 0 eV": 0.48, "0 to 0.3 eV": 0.32, "0 to 1.5 eV": 0.4}, "shares_at_the_fermi_level_percent": {"Sb 5p": 36, "Pd 4d": 36, "La 5d": 15, "Sb 5s": 3, "La 4f": 2, "the rest": 8}, "states_at_the_fermi_level_per_eV_per_atom_of_its_element": {"La 5d": 0.53, "La 4f": 0.073, "Pd 4d": 0.21, "Sb 5s": 0.029, "Sb 5p": 0.36}}, "ground_state": {"method": "r²SCAN", "program": "our DFT code", "energy_above_hull_meV_per_atom": 5, "magnetic_order": "none"}, "notes_on_the_results": {"notes": ["Part of La 5d lies far down, among the s bands, which pull its lower mark down to −7.4 eV, so that isn't given as a value.", "Within 1.5 eV of the Fermi level the density of states, per eV and atom and averaged over about 0.1 eV, is highest (0.77) at −0.95 eV. Within 1.5 eV of the Fermi level it is lowest (0.30) at +0.10 eV."]}, "run_times": {"this_property": ["Our DFT code, r²SCAN single point with density of states (21 atoms, 128 k-points, 960-point k-mesh for the density of states): 2.6 min on 16 vCPUs (Intel Xeon)."]}}